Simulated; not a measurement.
{"formula": "Ge3O4", "space_group": "Pbam", "property": "band gap under pressure", "method": {"name": "r²SCAN, from cells of slightly less and more volume with the shape and atoms relaxed, at 0 K", "program": "dft", "known_error": "In our tests of r²SCAN on nine mostly stiff crystals without moments, the gap's dE/d ln V was on average 1.0 eV from the measured one and its dE/dP 7 meV per GPa, though a soft crystal's error per GPa can be many times that."}, "notes": ["The remaining notes are on the crystal's structure and ground state.", "The gap in r²SCAN is typically 20 to 30% too narrow, by our tests."], "caution": "The crystal's structure or ground state is in some doubt; see the notes after the results.", "structure": {"cell": {"a": 8.448, "b": 7.383, "c": 2.903}, "sites": [["Ge", "2a", 0, 0, 0], ["Ge", "4h", 0.1616, 0.3553, 0.5], ["O", "4g", 0.1638, 0.1777, 0], ["O", "4h", 0.1014, 0.8758, 0.5]], "relaxed_in": "r²SCAN", "starting_structure": "a guess, made by putting other elements into another crystal's structure, and relaxing or resizing it with learned potentials"}, "values": {"gap_slope_with_pressure_meV_per_GPa": -109, "gap_slope_with_log_volume_eV": 6.85, "least_direct_gap_slope_with_log_volume_eV": 5.56, "hydrostatic_bulk_modulus_GPa": 62.7}, "ground_state": {"method": "r²SCAN", "program": "dft", "energy_above_hull_meV_per_atom": 173, "band_gap_eV": 1.88, "magnetic_order": "none"}, "notes_on_the_results": {"notes": ["With 2% less and more volume (steps of 0.02 in ln V), and the shape and atoms relaxed, the pressure changes by +1.28 and −1.23 GPa, which is a bulk modulus of 62.7 GPa. Each 1% of volume changes a by −0.28%, b by 1.15% and c by 0.14%.", "The r²SCAN gap changes by −138 meV when squeezed and by +136 meV when stretched, so dE/d ln V is 6.85 eV and dE/dP is −109.2 meV per GPa.", "The least direct gap changes by −106 meV when squeezed and by +116 meV when stretched, so its dE/d ln V is 5.56 eV and its dE/dP is −88.6 meV per GPa.", "The remaining notes are on the crystal's structure and ground state.", "The crystal's relaxation moved far from the starting structure.", "Another structure of this formula, one built by analogy with a form of Pb₃O₄, in space group P4_2/mbc, lies 73 meV per atom below the crystal."]}, "run_times": {"this_property": ["r²SCAN relaxation in a fixed cell, 6 runs (14 atoms, 216 k-points): from 8 s (2 steps) to 16 s (5 steps) on 16 vCPUs (AMD EPYC), summing to 70 s.", "r²SCAN single point with band energies, 3 runs (14 atoms, 60 k-points): from 13 s to 14 s (both of those: bands at 61 k-points) on 4 vCPUs (AMD EPYC), summing to 40 s.", "Together these used 21 vCPU-minutes."]}}